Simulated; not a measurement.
{"formula": "Ca2Ir2Al", "space_group": "C2/c", "property": "orbital make-up of the electronic states", "method": {"name": "r²SCAN, with Löwdin's projections of the states", "program": "our DFT code", "known_error": "In our tests on 61 crystals, our DFT code and VASP agreed within 0.05 eV on a centre and 1 point on a share nine times in ten, but another choice of orbitals often changes a share by 10 to 60% of itself, and typically moves a centre by 0.1 eV, or by 0.3 for an early metal's d and 0.7 for a metal's p."}, "notes": ["Our DFT code projects the states on free atoms' orbitals, made orthogonal by Löwdin's method, and our own script averages over energy, so counts and shares are approximate.", "A shell's centre is the mean energy of the middle 80% of its filled states, over all its element's atoms, and its marks are the means around their 10% and 90% points. Its count includes its share of the bonds, so a formally empty shell has one too.", "Energies are from the Fermi level, and states are counted down to −12 eV, or −17 for Al 3p. A shell may have gaps between its marks, so its centre is a mean and needn't be a level. Weight in a distant band can pull a mark far out, and the centre too.", "Densities of states are of both spins, and are converged to about 5%, except beside narrow peaks and in dips. Those at the Fermi level are averaged over about 0.1 eV, so beside a steep edge they take in its tail.", "The rest of the states lies in shells that aren't named, such as most elements' outer s, or in no orbital, as between the atoms. Most metals' empty p shells aren't projected on, so their neighbours' counts and shares take in part of that weight.", "The empty d shell of Ca is projected on for the shares, and not for the counts.", "The d shell of Ca is wide enough to take in part of the neighbours' states, so its weight at the Fermi level can be too high.", "These states are calculated without spin–orbit coupling, which would split Ir 5d."], "caution": "The crystal's structure or ground state is in some doubt; see the notes after the results.", "values": {"filled_shells": {"Ir 5d": {"electrons_per_atom": 8.5, "centre_eV": -2.21, "lower_mark_eV": -3.7, "upper_mark_eV": -0.9}, "Al 3p": {"electrons_per_atom": 2.3, "centre_eV": -2.93, "lower_mark_eV": -4.9, "upper_mark_eV": -0.8}}, "states_at_the_fermi_level_per_eV_per_atom": 0.48, "mean_states_per_eV_per_atom_in_ranges_from_the_fermi_level": {"−1.5 to 0 eV": 0.75, "−0.3 to 0 eV": 0.76, "0 to 0.3 eV": 0.4, "0 to 1.5 eV": 0.39}, "shares_at_the_fermi_level_percent": {"Ir 5d": 46, "Al 3p": 17, "Ca 3d": 14, "the rest": 23}, "states_at_the_fermi_level_per_eV_per_atom_of_its_element": {"Ca 3d": 0.17, "Ir 5d": 0.55, "Al 3p": 0.4}}, "structure": {"cell": {"a": 9.94, "b": 5.744, "c": 7.457, "beta": 101.71}, "sites": [["Ca", "8f", 0.1465, 0.1356, 0.1424], ["Ir", "8f", 0.137, 0.3537, 0.5092], ["Al", "4e", 0, 0.581, 0.25]], "relaxed_in": "r²SCAN", "starting_structure": "a calculated one, made by putting other elements into a structure from the Materials Project or the Crystallography Open Database and relaxing it with the learned potential PET-OMat"}, "ground_state": {"method": "r²SCAN", "program": "our DFT code", "energy_above_hull_meV_per_atom": 0, "magnetic_order": "none"}, "notes_on_the_results": {"notes": ["Within 1.5 eV of the Fermi level the density of states, per eV and atom and averaged over about 0.1 eV, is highest (2.09) at the lower end of that range. Within 1.5 eV of the Fermi level it is lowest (0.25) at +0.65 eV.", "The remaining notes are on the crystal's structure and ground state.", "Learned potentials relaxed some other structures of this formula and put them higher, and DFT didn't calculate them, so one may still be lower.", "Spin–orbit coupling takes the ground state's density of states at the Fermi level from 0.48 to 0.61 per eV per atom."]}, "run_times": {"this_property": ["Our DFT code, r²SCAN single point with density of states, 2 runs (10 atoms, 245 k-points, 1,521-point k-mesh for the density of states): 34 to 41 s each on 16 vCPUs (AMD EPYC).", "Of these, the runs added for the analysis of the shells (methods run: r²SCAN) used 11 vCPU-minutes.", "Of these, the runs added for the analysis of the Fermi level (methods run: r²SCAN) used 9.1 vCPU-minutes.", "A calculation may also rest on runs that weren't added for it."]}}